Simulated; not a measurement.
{"fragment": "cyclo[CCCCHCH]", "formula": "C5H2", "covered_by": "O*, 12 in the cell, or 8.9 a nm²", "face": "Ru(10-15)", "about": "Part of a network of reactions for the thermal atomic layer deposition of Ru on itself. The slab was cut from the crystal at rev-vdW-DF2's lattice (a = 2.711, c = 4.276 Å), and is 7.2 Å thick, with its lowest 50% of atoms held. It has narrow (0001) terraces, between steps of both close-packed sorts. In rev-vdW-DF2's tests of this slab with Cl, CO and an adatom, a finer k-mesh than the energies' moved an energy of adsorption by up to 0.01 eV (0.6%), a wider cell (where the site was the same) by 0.01 eV (0.6%), and more held layers by 0.13 eV (7.0%), where the percentages are of those energies' mean size.", "method": "Plane-wave PAW DFT in our DFT code. rev-vdW-DF2 made the structures and vibrations, from starts that learned potentials proposed, and r²SCAN+rVV10, optB88-vdW and RPBE are single points on those structures. optB88-vdW is close kin to rev-vdW-DF2, so their agreement shows little. RPBE has no dispersion, so it binds large fragments too weakly, to the slab and to each other. A star marks what is adsorbed. Energies are electronic, with no zero-point energy unless they say so. PET-MAD ran with D3 dispersion. The slab is Ru80, with its lowest 40 atoms held, in a cell of 1.35 nm² by 25 Å, with a dipole correction. Its k-mesh is 2×2 shifted for structures and 3×3 for energies, which are extrapolated from a Gaussian smearing of 0.2 eV. Each energy had a search for lower electronic states. rev-vdW-DF2's also tested for a magnet, and the other methods have spin only where it found one. In a bond or a structure the slab's atoms are marked (s) and the layer's (l), and z is from the slab's highest atom under the layer alone. Atoms count as bonded within 1.22 times the sum of their covalent radii plus 0.1 Å, and hollows of different stacking aren't told apart. Wavenumbers are with the slab held still, so by the reduced mass the stretch of a bond to one of its atoms is too low, by up to about half where that atom is much the lighter. The layer is held still too, so the stretch of a heavy atom's bond to one of its light atoms can be several times too low. The layer's copies are spectators, and whatever the equation names is added to them. Every structure has that same count, which stay whole on the slab but are arranged anew, and its energy is taken against the layer alone, as its own search arranged it, which needn't be the lowest way. What is added can squeeze the spectators into the rest of a small cell, which can cost more than on a wide face at this coverage. Only a metal atom that is added, bare or in a complex, may bond to spectators, and not if one of its ligands is their like. Any other bond to one counts as another species, and so as another step. Whether such a layer would form, or last at a process's temperature, isn't tested here.", "the_layer_alone_in_rev-vdW-DF2": {"copies_by_their_bonds": {"O to 3 Ru": 8, "O to 2 Ru": 4}}, "known_errors": ["Against 9 binding energies of H, O and small molecules on Ru, Rh and Ir, derived from measurements, the mean absolute error was 0.33 eV (29% of the mean size) in rev-vdW-DF2, 0.49 (43%) in r²SCAN+rVV10, 0.33 (29%) in optB88-vdW and 0.29 (25%) in RPBE. In rev-vdW-DF2, all of them were too strong. RPBE's error is mostly that of NH₃ and two alkanes, which it binds too weakly or not at all. In rev-vdW-DF2, 7 differences between them of over 0.2 eV (0.61 on average) were 25% off, and 100% had the right sign. So rev-vdW-DF2 missed our pass mark (0.2 eV and 25%, with differences under 50% off and 85% right in sign). Trends between faces are barely tested. No measured case had a halogen, a precursor or a large ligand, or was on Mo or a compound.", "That check is of clean faces. Among spectators only two values were checked, water's binding among O on Ru and CO's barrier to burning among O on Rh (with 0.44 of a layer, against the measured 0.5), and the mean absolute error was 0.18 eV (20% of the mean size) in rev-vdW-DF2, 0.33 (37%) in r²SCAN+rVV10, 0.18 (21%) in optB88-vdW and 0.27 (30%) in RPBE. These are too few for a pass.", "A lower arrangement may exist. A fragment that is no step's reactant has seldom had such a start.", "Of 161 random states and tops on covered faces, a search twice as long from another seed found one lower by over 0.1 eV for 29 (18%), by 1.12 eV at most, and only a higher one for 25. It found one for 1 of the 2 that had none.", "In 14 random cases with no spin in the narrower cells, VASP's r²SCAN+rVV10 gave the saddles' heights over their two ends within 0.008 eV of this program's on average (1.0% of their mean size), and 0.04 eV at worst."], "search": "The learned potential PET-MAD relaxed 64 starts, and then 32 changes to the lowest. Some were set aside, as it bonded to a spectator (11 starts); it broke up (4 starts). Another learned potential relaxed the lowest again. DFT relaxed 5 of the proposed structures.", "reaction": "5 CH4(g) → cyclo[CCCCHCH]* + 9 H2(g)", "its_energy_eV": {"covered": {"rev-vdW-DF2": 6.86, "r²SCAN+rVV10": 7.63, "optB88-vdW": 6.96, "RPBE": 8.72, "range": "1.86 eV, 25% of their mean size (0.77 eV without RPBE)", "signs": "agree"}, "clean": {"rev-vdW-DF2": 5.37, "r²SCAN+rVV10": 6.03, "optB88-vdW": 5.58, "RPBE": 7.17}}, "rise_from_the_clean_face_eV": {"rev-vdW-DF2": 1.48, "r²SCAN+rVV10": 1.6, "optB88-vdW": 1.39, "RPBE": 1.55, "range": "0.21 eV, 14% of their mean size (0.21 eV without RPBE)", "signs": "agree"}, "in_rev-vdW-DF2": {"bonded": "C to 3 Ru; C to 2 Ru; C to 1 Ru", "bonded_on_the_clean_face": "C to 3 Ru (×2); C to 2 Ru; C to 1 Ru", "bonds_to_the_slab_Å": {"C1–Ru(s)": [2.08, 2.08, 2.39], "C2–Ru(s)": [2.08, 2.08], "C7–Ru(s)": [1.96]}, "own_bonds_Å": {"C1–C2": 1.48, "C2–C3": 1.44, "C3–H4": 1.09, "C3–C5": 1.41, "C5–H6": 1.09, "C1–C7": 1.45, "C5–C7": 1.41}, "bader_charge_e": -0.65, "bader_charges_e": {"C1": -0.33, "C2": -0.31, "C3": 0.01, "H4": 0.08, "C5": 0.02, "H6": 0.09, "C7": -0.2}, "work_function_eV": {"the_layer_alone": 6.38, "with_it": 5.88}, "wavenumbers_cm-1": "79 198 222 266 356 367 543 619 788 803 840 908 947 1008 1044 1131 1199 1315 1366 3110 3126", "to_the_nearest_spectators_Å": ["C1–O(l) 2.74", "C1–O(l) 2.75", "C7–O(l) 3.26"], "structure_Å": "C1 0.00 0.00 0.04; C2 1.14 0.13 0.96; C3 0.57 0.08 2.28; H4 1.13 0.15 3.21; C5 -0.83 -0.08 2.20; H6 -1.51 -0.16 3.04; C7 -1.20 -0.13 0.84; Ru(s) 0.25 -1.32 -1.55; Ru(s) -0.04 1.35 -1.55; Ru(s) -2.22 -0.24 -0.83; Ru(s) 2.47 -1.02 -0.14; Ru(s) 2.19 1.54 -0.14; O(l) -0.07 -2.74 -0.13; O(l) -0.65 2.67 -0.14; O(l) -4.40 -0.48 1.34"}, "run_times": ["a search for a fragment's layers with the learned potential PET-MAD (112 atoms): 3,385 s on 16 vCPUs (AMD EPYC).", "anneals by molecular dynamics, and relaxations with a learned potential, and not DFT (92 atoms): 122 s on one shared H100.", "relaxations with a learned potential, and not DFT, 2 runs (92 to 99 atoms): 2 s each on one shared H100.", "rev-vdW-DF2 relaxation of a slab in our DFT code, 10 runs (92 to 99 atoms): 61 to 537 s each on 16 vCPUs (AMD EPYC, Intel Xeon).", "rev-vdW-DF2 single point on a slab in our DFT code, with a search for lower electronic states, 5 runs (92 to 99 atoms): 26 to 1,300 s each on 16 vCPUs (AMD EPYC, Intel Xeon).", "a search for a fragment's poses with the learned potential PET-MAD (87 atoms): 481 s on 16 vCPUs (Intel Xeon).", "a search for a fragment's poses among spectators with the learned potential PET-MAD (99 atoms): 429 s on 16 vCPUs (AMD EPYC).", "r²SCAN+rVV10 single point on a slab in our DFT code, with a search for lower electronic states, 2 runs (92 to 99 atoms): 342 to 371 s each on 16 vCPUs (AMD EPYC, Intel Xeon).", "optB88-vdW single point on a slab in our DFT code, with a search for lower electronic states, 2 runs (92 to 99 atoms): 192 to 223 s each on 16 vCPUs (Intel Xeon).", "RPBE single point on a slab in our DFT code, with a search for lower electronic states, 2 runs (92 to 99 atoms): 74 to 131 s each on 16 vCPUs (AMD EPYC, Intel Xeon).", "rev-vdW-DF2 force constants of an adsorbate by finite differences in our DFT code, 2 runs (99 atoms): 545 to 1,037 s each on 16 vCPUs (AMD EPYC, Intel Xeon)."]}